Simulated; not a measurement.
{"material": "amorphous SiO₂/largely crystalline HfO₂ with an oxide layer of 75% Na and 25% Ga", "family": "dipole layers between amorphous silica and largely crystalline hafnia", "design": {"dopant": "Ga", "codopant": "Na", "share": 75}, "added_cations_1e14_per_cm2": {"Ga": 1.81, "Na": 5.44}, "method": "Learned potentials made this structure. NEP89 quenched the two films, and PET-MAD relaxed them, and then, with every mass set to 25 u, melted the middle of the stack at 5000 K, held it at 3200 K for 4.5 ps, cooled it to 1400 K in 9 ps and then to 100 K, and relaxed it. r²SCAN at 500 eV (PAW, Γ point, dipole correction) then relaxed it for up to 12 steps, towards 0.12 eV/Å. Atoms tagged 0 stayed where the potentials put them, and those tagged 2 moved as one body. The undoped stacks' and crystalline oxides' values were calculated beforehand in the DFT code, with the same PAW files. A threshold shift is the vacuum step of a blank, which is the same stack with a layer of HfO₂, less this stack's.", "check_against_measurements": "This method missed its check: for six elements, differences between mean shifts were 0.32 V off, where 0.25 was allowed and predicting no change gives 0.44. That supports a large change's direction, and not its size. The other quantities are unchecked. No measured shift was compared for Ga. No measured shift was compared for Na.", "limits": "There is no silicon channel, gate metal or fixed charge, and the layer was put at the interface by hand. The potentials have no explicit long-range electrostatics. PET-MAD's energies favour large dipoles more than r²SCAN's do, so it probably exaggerates differences between layers. The slab's free faces can set its gap. The melt's height is fixed by an assumed volume for each oxide, which the added thickness mostly repeats.", "note": "This is one small glass. Its step scatters from glass to glass by 0.6 to 1.2 V, depending on the layer, so only the mean of many is a prediction. A state's shares are as the DFT code divides it among the atoms, and another division would give other shares.", "zero_of_the_shifts": "The blank only adds HfO₂ to HfO₂, which should shift nothing, yet its vacuum step lies 0.26 ± 0.05 V from that of the stack with no layer, for an unknown cause. So the zero of these shifts is unsure by about that much, and those from the blank were mostly more negative than the measured ones.", "threshold_shift_of_all_cells_V": {"mean": -1.174, "standard_error": 0.081, "cells": 125, "mean_from_the_stack_with_no_layer": -0.91}, "r2SCAN": {"vacuum_step_hafnia_less_silica_eV": -0.575, "slab_gap_eV": 4.167, "highest_filled_state_shares": {"O": 0.94, "Si": 0.05, "Hf": 0.0, "Na": 0.01, "Ga": 0.0}, "lowest_empty_state_shares": {"O": 0.65, "Si": 0.26, "Hf": 0.03, "Na": 0.06, "Ga": 0.01}, "threshold_shift_V": -0.807, "largest_force_left_eV_per_angstrom": 0.135, "dopants": {"Ga": {"effective_coordination_number": 3.77, "oxygen_bond_angstrom": 1.828, "share_of_its_oxygens_on_Si": 0.25, "share_of_its_oxygens_on_Hf": 0.88}, "Na": {"effective_coordination_number": 4.47, "oxygen_bond_angstrom": 2.382, "share_of_its_oxygens_on_Si": 0.61, "share_of_its_oxygens_on_Hf": 0.48}}, "Si_O_Si_bridges": 41, "oxygens_on_one_Si": 14, "O_O_bonds": 0}, "structure_from_the_learned_potentials": {"cell_angstrom": [10.5, 10.5, 28.0], "elements": "O O O O O O O O Si O Si O O O Si O Si O O Si O Si O O Si Si Si O O O Si O O O Si O Si O O O Si O O O O O O O O Si Si Si Si O Si O O O O Si O O Si O Si O Si O O O Si Si Hf O O Hf Hf O O O O Hf O O O O O Hf O Hf O O O O Hf O O Hf O Hf O Hf O O O O O O Hf O O O O Hf Hf Hf O Hf O O Hf O O O Hf O Hf O O O Hf Hf O O Hf O Hf O O O Hf O Hf O O Na Na Ga O Ga Na Na Na O O Na O O", "tags": "00101010110110110010100000011110010101010110100010100010111100111010101121212222121221211112112121121212221122221211212211212212212211211112121111111111111111", "positions_angstrom": [[5.346, 7.885, 5.577], [6.791, 5.822, 5.978], [6.209, 0.812, 10.384], [0.037, 2.566, 6.793], [5.586, 2.913, 12.124], [3.437, 4.273, 8.212], [7.196, 2.967, 14.172], [1.665, 0.792, 5.825], [3.988, 7.558, 11.335], [8.448, 2.13, 10.268], [1.586, 2.216, 6.587], [7.256, 5.13, 9.948], [0.028, 0.5, 12.308], [2.336, 8.826, 7.324], [7.755, 0.829, 9.715], [8.492, 9.458, 13.007], [7.77, 0.373, 6.426], [4.191, 5.452, 5.954], [5.5, 4.989, 13.962], [1.474, 7.513, 7.8], [4.194, 0.708, 12.016], [8.383, 5.905, 6.247], [7.542, 0.557, 8.022], [5.347, 9.317, 7.774], [9.937, 8.491, 6.037], [5.214, 8.133, 8.888], [2.143, 9.734, 5.963], [1.749, 3.826, 9.897], [4.973, 6.281, 11.129], [3.929, 8.306, 9.86], [9.496, 9.75, 11.832], [5.153, 6.782, 7.973], [8.458, 3.424, 8.113], [2.2, 9.747, 12.916], [2.932, 2.97, 9.027], [4.598, 8.668, 12.381], [5.375, 6.476, 6.376], [9.709, 1.96, 15.757], [8.534, 5.994, 7.873], [2.521, 7.297, 11.889], [9.028, 3.075, 6.615], [4.634, 2.612, 14.662], [9.974, 4.746, 9.642], [8.937, 9.77, 6.127], [0.657, 5.752, 11.564], [9.098, 7.178, 5.501], [3.725, 9.862, 5.522], [1.899, 6.135, 7.02], [8.663, 10.085, 10.411], [8.52, 4.809, 8.983], [6.618, 6.429, 10.78], [2.922, 4.879, 6.781], [5.168, 9.394, 6.145], [10.449, 7.977, 7.492], [5.962, 1.169, 17.543], [0.84, 8.941, 5.258], [6.519, 7.834, 9.814], [1.947, 1.527, 14.14], [0.036, 8.467, 11.513], [1.095, 0.298, 13.547], [6.382, 10.398, 5.712], [2.355, 1.893, 7.974], [0.923, 7.272, 12.152], [4.029, 2.321, 9.986], [5.063, 1.731, 11.127], [8.192, 1.866, 5.918], [3.8, 9.971, 12.97], [2.261, 3.598, 5.99], [1.416, 6.712, 9.289], [8.988, 4.465, 5.763], [0.938, 5.306, 10.036], [5.69, 3.394, 13.736], [3.956, 2.307, 22.316], [9.605, 0.995, 18.318], [2.667, 4.06, 22.686], [4.358, 5.991, 18.771], [1.29, 4.059, 21.217], [0.168, 9.309, 20.92], [7.948, 5.802, 20.726], [7.943, 9.304, 20.725], [0.435, 10.129, 14.889], [3.953, 9.307, 22.317], [9.361, 6.731, 18.476], [5.421, 5.808, 20.919], [5.107, 7.557, 22.738], [1.256, 3.947, 19.119], [2.694, 9.307, 20.734], [2.896, 5.882, 15.868], [3.953, 8.172, 18.072], [8.454, 3.475, 15.654], [6.922, 4.024, 19.151], [7.912, 7.556, 22.678], [6.64, 0.917, 19.01], [4.251, 10.253, 14.494], [1.29, 7.56, 21.218], [2.825, 7.774, 15.45], [2.662, 0.557, 22.688], [2.295, 9.254, 18.525], [1.325, 7.538, 19.149], [3.958, 5.807, 22.314], [0.659, 6.12, 16.24], [6.542, 4.058, 21.212], [6.258, 6.916, 18.881], [10.353, 7.56, 22.742], [5.109, 4.057, 22.739], [2.664, 7.56, 22.69], [4.741, 5.684, 16.717], [5.872, 7.791, 15.245], [9.201, 9.307, 22.309], [2.698, 5.811, 20.733], [0.171, 2.309, 20.92], [5.417, 9.309, 20.922], [2.193, 4.729, 14.45], [9.203, 2.308, 22.31], [0.327, 8.205, 15.665], [3.371, 1.446, 15.571], [5.104, 0.558, 22.741], [2.851, 2.646, 18.685], [7.911, 0.56, 22.674], [10.351, 0.558, 22.738], [0.427, 0.89, 16.858], [9.185, 4.011, 17.764], [7.914, 4.06, 22.687], [7.471, 5.298, 16.29], [6.534, 0.559, 21.209], [7.945, 2.316, 20.726], [4.483, 8.867, 16.179], [0.174, 5.81, 20.925], [10.356, 4.056, 22.74], [1.803, 0.685, 19.038], [1.288, 0.558, 21.216], [9.203, 5.806, 22.312], [2.547, 5.77, 17.812], [9.006, 8.124, 15.774], [6.537, 7.559, 21.208], [4.141, 4.079, 19.071], [0.573, 5.738, 18.34], [4.461, 1.831, 17.517], [5.877, 10.316, 16.674], [2.696, 2.305, 20.734], [7.733, 5.672, 18.315], [5.418, 2.309, 20.921], [8.257, 2.404, 18.688], [7.121, 2.212, 16.956], [9.437, 4.486, 14.226], [8.426, 3.252, 12.229], [10.457, 2.318, 9.606], [0.497, 5.256, 14.414], [2.915, 10.248, 16.732], [6.04, 5.997, 15.387], [7.602, 9.738, 15.092], [9.183, 9.067, 18.768], [6.759, 9.088, 11.76], [0.57, 9.311, 17.373], [1.947, 2.32, 16.839], [8.443, 7.218, 13.804], [0.474, 7.094, 13.721], [7.468, 6.757, 12.024]]}, "structure_after_r2SCAN": {"cell_angstrom": [10.5, 10.5, 28.0], "elements": "O O O O O O O O Si O Si O O O Si O Si O O Si O Si O O Si Si Si O O O Si O O O Si O Si O O O Si O O O O O O O O Si Si Si Si O Si O O O O Si O O Si O Si O Si O O O Si Si Hf O O Hf Hf O O O O Hf O O O O O Hf O Hf O O O O Hf O O Hf O Hf O Hf O O O O O O Hf O O O O Hf Hf Hf O Hf O O Hf O O O Hf O Hf O O O Hf Hf O O Hf O Hf O O O Hf O Hf O O Na Na Ga O Ga Na Na Na O O Na O O", "tags": "00101010110110110010100000011110010101010110100010100010111100111010101121212222121221211112112121121212221122221211212211212212212211211112121111111111111111", "positions_angstrom": [[5.346, 7.885, 5.577], [6.791, 5.822, 5.978], [6.304, 0.85, 10.306], [0.037, 2.566, 6.793], [5.612, 2.909, 12.011], [3.437, 4.273, 8.212], [7.294, 2.999, 13.991], [1.665, 0.792, 5.825], [4.002, 7.482, 11.282], [8.534, 2.206, 10.283], [1.586, 2.216, 6.587], [7.236, 5.109, 9.928], [0.155, 0.458, 12.207], [2.336, 8.826, 7.324], [7.862, 0.916, 9.668], [8.535, 9.533, 12.878], [7.77, 0.373, 6.426], [4.191, 5.452, 5.954], [5.462, 4.913, 13.85], [1.474, 7.513, 7.8], [4.316, 0.623, 11.893], [8.383, 5.905, 6.247], [7.542, 0.557, 8.022], [5.347, 9.317, 7.774], [9.937, 8.491, 6.037], [5.214, 8.133, 8.888], [2.143, 9.734, 5.963], [1.76, 3.821, 9.928], [4.986, 6.209, 11.077], [3.908, 8.261, 9.828], [9.569, 9.756, 11.716], [5.153, 6.782, 7.973], [8.458, 3.424, 8.113], [2.311, 9.667, 12.74], [2.932, 2.97, 9.027], [4.69, 8.57, 12.288], [5.375, 6.476, 6.376], [9.792, 1.717, 15.547], [8.534, 5.994, 7.873], [2.543, 7.227, 11.842], [9.028, 3.075, 6.615], [4.769, 2.489, 14.543], [9.952, 4.782, 9.679], [8.937, 9.77, 6.127], [0.663, 5.726, 11.558], [9.098, 7.178, 5.501], [3.725, 9.862, 5.522], [1.899, 6.135, 7.02], [8.767, 10.14, 10.311], [8.52, 4.809, 8.983], [6.618, 6.408, 10.773], [2.922, 4.879, 6.781], [5.168, 9.394, 6.145], [10.449, 7.977, 7.492], [6.138, 1.056, 17.326], [0.84, 8.941, 5.258], [6.512, 7.834, 9.843], [2.083, 1.419, 14.0], [0.075, 8.452, 11.409], [1.232, 0.192, 13.43], [6.382, 10.398, 5.712], [2.355, 1.893, 7.974], [0.941, 7.263, 12.082], [4.049, 2.305, 9.946], [5.125, 1.714, 11.033], [8.192, 1.866, 5.918], [3.907, 9.891, 12.835], [2.261, 3.598, 5.99], [1.41, 6.706, 9.288], [8.988, 4.465, 5.763], [0.938, 5.293, 10.02], [5.754, 3.334, 13.613], [4.17, 2.179, 22.1], [9.768, 0.867, 18.145], [2.881, 3.932, 22.47], [4.535, 5.858, 18.566], [1.504, 3.931, 21.0], [0.382, 9.181, 20.704], [8.162, 5.674, 20.51], [8.156, 9.176, 20.509], [0.588, 9.976, 14.736], [4.166, 9.179, 22.101], [9.576, 6.6, 18.237], [5.635, 5.68, 20.702], [5.32, 7.429, 22.521], [1.446, 3.823, 18.911], [2.908, 9.179, 20.518], [3.128, 5.745, 15.6], [4.164, 8.039, 17.867], [8.65, 3.353, 15.439], [7.133, 3.905, 18.93], [8.126, 7.428, 22.462], [6.821, 0.792, 18.784], [4.381, 10.153, 14.342], [1.503, 7.432, 21.002], [3.089, 7.629, 15.229], [2.875, 0.429, 22.472], [2.509, 9.131, 18.332], [1.57, 7.391, 18.93], [4.172, 5.679, 22.098], [0.8, 6.042, 16.047], [6.755, 3.931, 20.995], [6.466, 6.77, 18.641], [10.567, 7.432, 22.525], [5.322, 3.93, 22.523], [2.878, 7.432, 22.474], [4.946, 5.519, 16.544], [6.069, 7.644, 15.043], [9.415, 9.179, 22.093], [2.912, 5.683, 20.517], [0.384, 2.182, 20.704], [5.631, 9.181, 20.705], [2.305, 4.681, 14.179], [9.417, 2.18, 22.094], [0.338, 8.096, 15.584], [3.527, 1.302, 15.435], [5.318, 0.43, 22.525], [3.032, 2.53, 18.489], [8.125, 0.432, 22.458], [10.565, 0.43, 22.522], [0.583, 0.762, 16.706], [9.361, 3.846, 17.492], [8.128, 3.933, 22.471], [7.696, 5.2, 16.048], [6.748, 0.431, 20.993], [8.159, 2.188, 20.51], [4.705, 8.726, 15.98], [0.387, 5.682, 20.709], [10.569, 3.929, 22.524], [2.0, 0.568, 18.833], [1.502, 0.431, 21.0], [9.416, 5.678, 22.096], [2.744, 5.606, 17.542], [9.036, 8.304, 15.774], [6.751, 7.431, 20.992], [4.335, 3.952, 18.882], [0.807, 5.628, 18.151], [4.635, 1.706, 17.335], [6.064, 10.224, 16.436], [2.91, 2.177, 20.518], [7.943, 5.55, 18.088], [5.632, 2.181, 20.704], [8.42, 2.286, 18.471], [7.287, 2.089, 16.723], [9.653, 4.308, 14.003], [8.213, 4.034, 12.024], [10.631, 2.308, 10.861], [0.62, 5.239, 14.233], [3.114, 10.106, 16.569], [6.211, 5.858, 15.224], [8.103, 10.33, 14.992], [9.176, 8.947, 18.414], [6.778, 9.263, 11.618], [0.762, 9.205, 17.229], [2.092, 2.19, 16.656], [8.141, 7.556, 13.854], [0.489, 7.104, 13.641], [7.518, 6.606, 12.024]]}, "run_times": ["melt and quench of 2 cells with the learned potential PET-MAD, 64 runs (158 atoms): 2,685 to 6,241 s each on 4 vCPUs (AMD EPYC, Intel Xeon).", "r²SCAN relaxation, 125 runs (158 atoms): 138 to 780 s each on 16 vCPUs (AMD EPYC, Intel Xeon).", "HSE06 single point, 4 runs (158 atoms): 514 to 1,085 s each on 16 vCPUs (AMD EPYC, Intel Xeon)."]}